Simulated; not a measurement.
{"formula": "ScNi3", "space_group": "R-3m", "property": "magnetic moments under pressure", "method": {"name": "r²SCAN, from cells of slightly less and more volume with the shape and atoms relaxed, at 0 K", "program": "dft", "known_error": "In our tests of r²SCAN on three strongly magnetic metals, the net moment's fall with pressure was within 12% of the measured one in two of them, but three times too small in YFe₂, and in 29 crystals whose d ln m/d ln V was 1 or more, another meta-GGA found no magnetic order in half, and typically differed by a factor of two in the rest."}, "caution": "The crystal's structure or ground state is in some doubt; see the notes after the results.", "values": {"log_moment_slope_with_log_volume": 2.32, "hydrostatic_bulk_modulus_GPa": 167}, "structure": {"cell": {"a": 4.773, "c": 23.52}, "sites": [["Sc", "3a", 0, 0, 0], ["Sc", "6c", 0, 0, 0.1393], ["Ni", "3b", 0, 0, 0.5], ["Ni", "6c", 0, 0, 0.3337], ["Ni", "18h", 0.1651, 0.8349, 0.25]], "relaxed_in": "r²SCAN", "starting_structure": "a calculated one from the Alexandria database"}, "ground_state": {"method": "r²SCAN", "program": "dft", "energy_above_hull_meV_per_atom": 0, "magnetic_order": "ferromagnetic"}, "notes_on_the_results": {"notes": ["With 2% less and more volume (steps of 0.02 in ln V), and the shape and atoms relaxed, in the same magnetic order, the pressure changes by +3.49 and −3.19 GPa, which is a bulk modulus of 167 GPa. Each 1% of volume changes a by 0.34% and c by 0.32%.", "The integral of the spin density's size, which is 0.29 μB per atom, changes by −4.63% when squeezed and by +4.65% when stretched, so d ln m/d ln V is 2.32. The net moment changes by −0.018 and +0.017 μB per formula unit.", "The remaining notes are on the crystal's structure and ground state.", "Learned potentials relaxed some other structures of this formula and put them higher, and DFT didn't calculate them, so one may still be lower.", "DFT often gives a metal weak moments that the real one lacks, so this one's may not be real."]}, "run_times": {"this_property": ["r²SCAN relaxation in a fixed cell, 5 runs (12 atoms, 784 k-points, spin-polarised): from 24 s to 2.0 min (both of those: 1 step) on 16 vCPUs, summing to 4.2 min."]}}